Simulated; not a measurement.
{"formula": "C6H22Cl4N2Sn", "space_group": "P-1", "property": "band gap", "method": {"name": "HSE06, without phonons or spin–orbit coupling, but for the values that name the coupling", "program": "dft", "known_error": "In our tests on crystals of molecules or rare-gas atoms, HSE06's gap was 2 to 4.6 eV narrower than our G₀W₀'s and 3.8 narrower than one measured band gap, though 0.3 above one edge of absorption."}, "notes": ["The change that spin–orbit coupling makes to the gap is from HSE06 made self-consistent with it.", "If this is a halide perovskite, its gap with the coupling is far too narrow: in our tests by 0.5 eV with germanium, and in static cubic cells by 1.1 to 2.1 with tin and 1.5 with lead.", "Coordinates of k are in the reciprocal axes of the conventional cell."], "values": {"band_gap_eV": 5.69, "gap_type": "direct", "valence_top_at": "Γ", "conduction_bottom_at": "Γ", "least_direct_gap_eV": 5.69, "band_gap_with_spin_orbit_eV": 5.69, "least_direct_gap_with_spin_orbit_eV": 5.69}, "structure": {"cell": {"a": 6.559, "b": 7.226, "c": 8.123, "alpha": 108.54, "beta": 98.49, "gamma": 93.7}, "sites": [["N", "2i", 0.2427, 0.6505, 0.2988], ["H", "2i", 0.0637, 0.731, 0.5003], ["H", "2i", 0.1202, 0.5585, 0.2089], ["H", "2i", 0.1979, 0.5216, 0.4902], ["H", "2i", 0.2013, 0.2808, 0.9135], ["H", "2i", 0.2186, 0.0443, 0.7602], ["H", "2i", 0.2417, 0.7875, 0.2836], ["H", "2i", 0.338, 0.7618, 0.5739], ["H", "2i", 0.3833, 0.1276, 0.9724], ["H", "2i", 0.4359, 0.4255, 0.2683], ["H", "2i", 0.4325, 0.3297, 0.6423], ["H", "2i", 0.4569, 0.5709, 0.1289], ["Sn", "1a", 0, 0, 0], ["C", "2i", 0.2077, 0.6677, 0.479], ["C", "2i", 0.2312, 0.1303, 0.8989], ["C", "2i", 0.4407, 0.5732, 0.2606], ["Cl", "2i", 0.1552, 0.6646, 0.8915], ["Cl", "2i", 0.2469, 0.0914, 0.3097]], "relaxed_in": "r²SCAN+rVV10", "starting_structure": "a measured one from the Crystallography Open Database"}, "ground_state": {"method": "r²SCAN+rVV10", "program": "dft", "energy_above_hull_meV_per_atom": 75, "band_gap_eV": 4.91, "band_gap_with_spin_orbit_eV": 4.91, "magnetic_order": "none"}, "notes_on_the_results": {"notes": ["The valence bands are as high at a point near k = (0.17, −0.05, 0.13), to within 0.01 eV.", "The remaining notes are on the crystal's structure and ground state.", "Its volume ends 6% smaller than in the measured structure from which it began. The calculation leaves out thermal and zero-point expansion."]}, "run_times": {"this_property": ["HSE06 single point with band energies, 2 runs (35 atoms): 10 s (12 k-points, bands at 1 k-point) and 13 s (18 k-points, bands at 7 k-points) on 16 vCPUs.", "HSE06+SOC single point with band energies (35 atoms, 12 k-points, bands at 1 k-point): 47 s on 16 vCPUs (AMD EPYC).", "Together these used 19 vCPU-minutes."]}}